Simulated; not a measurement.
{"formula": "Sc2Si2O7", "space_group": "C2/m", "property": "point defect", "of": {"defect": "N on O's site", "site": ["O", "4i", 0.3939, 0, 0.7204]}, "method": {"name": "HSE06 supercell at one k-point, with the atoms held where r²SCAN left them after a search in PBEsol, and corrected for its size", "program": "VASP 6.6.1, with our DFT code for the band gap and the permittivities, and pydefect 0.10.1 for the correction", "known_error": "Only two deep acceptors' levels were checked, which were 0.06 and 0.13 eV deeper than measured."}, "notes": ["The remaining notes are on the crystal's structure and ground state.", "The gap in r²SCAN is typically 20 to 30% too narrow, by our tests."], "caution": "Some of these results are doubtful; see the notes after them.", "structure": {"cell": {"a": 6.514, "b": 8.5, "c": 4.688, "beta": 102.81}, "sites": [["Sc", "4g", 0, 0.3097, 0], ["Si", "4i", 0.2239, 0, 0.408], ["O", "2c", 0, 0, 0.5], ["O", "4i", 0.3939, 0, 0.7204], ["O", "8j", 0.2359, 0.1575, 0.2131]], "relaxed_in": "r²SCAN", "starting_structure": "a measured one from the Crystallography Open Database"}, "values": {"host_band_gap_eV": 6.39, "stable_charges": [3, 2, 1, 0, -1], "further_charges_may_be_stable": true, "transition_levels": [{"charges": "+3/+2", "above_valence_band_eV": 1.2, "below_conduction_band_eV": 5.19}, {"charges": "+2/+1", "above_valence_band_eV": 1.46, "below_conduction_band_eV": 4.93}, {"charges": "+1/0", "above_valence_band_eV": 1.74, "below_conduction_band_eV": 4.65}, {"charges": "0/-1", "above_valence_band_eV": 2.94, "below_conduction_band_eV": 3.45}]}, "ground_state": {"method": "r²SCAN", "program": "our DFT code", "energy_above_hull_meV_per_atom": 0, "magnetic_order": "none"}, "notes_on_the_results": {"notes": ["Charges from +3 to −1 were calculated, in a supercell of 88 atoms whose images lie 10.2 Å apart. There, at one mean-value k-point, away from Γ, VASP relaxed 17 defect structures with PBEsol, and then, with r²SCAN, the best at each charge that the defect held. A relaxation stops, often at its first step in the second functional, once it is predicted to gain under 4 meV more in the first or 8 meV in the second, and that gain is counted. One that runs out of steps may have up to 50 meV left. The size correction (after Kumagai and Oba) uses a static permittivity of 8.6 to 11.3 by axis. Of three sites it is on the one that is lowest at a charge of −1, by 0.15 and 0.26 eV in PBEsol. Its other charges were started only there, and on another site its levels may differ.", "VASP then ran HSE06 on five of the defect's structures and on the perfect cell, with the atoms held. Those are the states that were stable in r²SCAN or might become so, and the hybrid hasn't tested any other charge. The valence-band top is the perfect cell's highest level, moved by r²SCAN's step from its k-point to the true top, and the gap of 6.4 eV is HSE06's by our DFT code.", "As the Fermi level rises through the gap, the defect's charge goes from +3 to +2, then +1, then 0, then −1. (+3/+2) lies 1.20 eV above the valence-band top and 5.19 eV below the conduction-band bottom. (+2/+1) lies 1.46 eV above the valence-band top and 4.93 eV below the conduction-band bottom. (+1/0) lies 1.74 eV above the valence-band top and 4.65 eV below the conduction-band bottom. (0/−1) lies 2.94 eV above the valence-band top and 3.45 eV below the conduction-band bottom.", "Counting from the valence-band top, the study from r²SCAN's energies, in the same gap, has (+3/+2) at 1.24 eV; (+2/+1) at 1.35 eV; (+1/0) at 1.54 eV; (0/−1) at 2.96 eV.", "At a charge of −1, it has 2 Si at 1.68 to 2.02 Å and 2 Sc at 2.11 Å, where O had 1 Si at 1.63 Å and 2 Sc at 2.10 Å, and lies 0.4 Å off the site. At a charge of 0, with one unpaired electron and 75% of the atoms' spin on one N, it has 1 Si at 1.70 Å and 2 Sc at 2.15 Å, where O had 1 Si at 1.63 Å and 2 Sc at 2.10 Å. At a charge of +1, it has 1 O at 1.58 Å and 1 Si at 1.72 Å, where O had 1 Si at 1.63 Å and 2 Sc at 2.10 Å (of which 2 Sc are now 2.33 Å away), and lies 0.5 Å off the site. At a charge of +2, with one unpaired electron and 90% of the atoms' spin on one O and one N, it has 1 O at 1.37 Å, 1 Si at 1.71 Å and 2 Sc at 2.28 Å, where O had 1 Si at 1.63 Å and 2 Sc at 2.10 Å, and lies 0.3 Å off the site, and one O atom has moved 0.9 Å towards the defect's site. At a charge of +3, with two unpaired electrons and 89% of the atoms' spin on one O and one N, it has 1 O at 1.24 Å and 1 Si at 1.80 Å, where O had 1 Si at 1.63 Å and 2 Sc at 2.10 Å (of which 2 Sc are now 2.53 Å away), and lies 0.6 Å off the site, and one O atom has moved 1.1 Å towards the defect's site.", "No charge more positive than +3 was calculated, though it may reach one, so a level may be missing. Each charge's spin was chosen in PBEsol, at a k-point that splits degenerate levels, so a higher one may be the true one. Only the nearest neighbours are listed, so longer bonds may be left out.", "HSE06 often makes so wide a gap too narrow, by a few tenths of an eV or, in the widest, by over 2 eV, so levels may lie further from one edge or both than is given, and one just inside the true gap may be missed."]}, "run_times": {"this_property": ["Our DFT code, r²SCAN single point (11 atoms, 80 k-points): 6 s on 4 vCPUs (AMD EPYC).", "Our DFT code, HSE06 single point with band energies (11 atoms, 48 k-points, bands at 2 k-points): 16 s on 16 vCPUs (AMD EPYC).", "Our DFT code, r²SCAN single point with band energies (11 atoms, 144 k-points, bands at 4 k-points): 8 s on 4 vCPUs (AMD EPYC).", "Our DFT code, r²SCAN DFPT Γ-point phonons, permittivity and Born charges with their ground state (11 atoms, 80 k-points, further k-points of its own for the field's response): 67 s on 16 vCPUs (Intel Xeon).", "pydefect, finite-size charge corrections, 22 runs: 2 to 4 s each on 4 vCPUs, summing to 57 s.", "Its runs, timed or not, include those on the perfect crystal, and the semilocal search for the defect's structures."]}}